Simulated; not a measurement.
{"formula": "SrCaCrF7", "space_group": "Pnma", "property": "band gap", "method": {"name": "HSE06, without phonons or spin–orbit coupling", "program": "dft", "known_error": "In our tests on 44 magnetic insulators of 3d metals, HSE06 missed the measured gap, mostly an edge of absorption, by 0.7 eV on average, and was usually too wide."}, "notes": ["HSE06's band edges were sought on its k-mesh, at points where the ground state's bands lie at or near their edges, and where its own levels pointed to a narrower gap. So a place that symmetry doesn't fix is usually taken from those bands, and is only rough.", "Excitations within a partly filled d shell can absorb light far below this gap.", "Coordinates of k are in the reciprocal axes of the conventional cell.", "The remaining notes are on the crystal's structure and ground state.", "r²SCAN+U can choose the wrong magnetic order, or give one to a crystal that really has none."], "caution": "The crystal's structure or ground state is in some doubt; see the notes after the results.", "values": {"band_gap_eV": 5.94, "gap_type": "direct", "valence_top_at": "near k = (0.04, 0.37, 0.17)", "conduction_bottom_at": "near k = (0.04, 0.37, 0.17)", "least_direct_gap_eV": 5.94, "sizes_of_the_largest_moments_within_atomic_spheres_μB": {"Cr": 2.4}}, "structure": {"cell": {"a": 7.936, "b": 7.298, "c": 9.847}, "sites": [["Sr", "4c", 0.1967, 0.25, 0.1087], ["Ca", "4c", 0.3791, 0.25, 0.7562], ["Cr", "4c", 0.1833, 0.25, 0.4445], ["F", "4c", 0.1237, 0.25, 0.8606], ["F", "4c", 0.3927, 0.25, 0.3554], ["F", "4c", 0.4625, 0.25, 0.9769], ["F", "8d", 0.1152, 0.065, 0.3172], ["F", "8d", 0.2396, 0.5769, 0.0775]], "relaxed_in": "r²SCAN+U (U = 1 eV on Cr)", "starting_structure": "a calculated one from the Materials Project"}, "ground_state": {"method": "r²SCAN+U", "program": "dft", "energy_above_hull_meV_per_atom": 1, "band_gap_eV": 4.15, "magnetic_order": "ferromagnetic", "kind_of_order_is_decided_in_this_method": false}, "notes_on_the_results": {"notes": ["Both edges belong to the majority spin.", "The valence bands are as high at the zone-boundary point k = (0, 0, 0.5), to within 0.01 eV.", "The conduction bands are as low at the zone-boundary point k = (0, 0.5, 0.5), to within 0.01 eV.", "The remaining notes are on the crystal's structure and ground state.", "The magnetic order is undecided, since the lowest states are too close to rank with confidence."]}, "run_times": {"this_property": ["HSE06 single point with band energies (40 atoms, 12 k-points, bands at 8 k-points, spin-polarised): 56 s on 32 vCPUs (AMD EPYC)."]}}